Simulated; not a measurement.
{"formula": "La4PdAu", "space_group": "P4/mcc", "property": "Bader charges", "method": {"name": "r²SCAN, with Bader's analysis of the density", "program": "our DFT code", "known_error": "In our tests on over 100 crystals, our DFT code's and VASP's mean charges of an element differed by 0.01 e in the median, and by about 0.3 e at most, in perchlorates, where our DFT code's match a calculation with all the electrons."}, "notes": ["A Bader charge is not an oxidation state: in a salt it's usually smaller, and in an alloy it also counts how the atoms share the space.", "Our own script averages the atoms' charges, and gives any maximum of the density on a bond between two like atoms of a non-metal or metalloid to those atoms.", "Electrons between the atoms, as in an electride, count as an atom's unless the density has a maximum there.", "The values leave out spin–orbit coupling.", "The remaining notes are on the crystal's structure and ground state.", "r²SCAN can give a metal moments that are too large, or that the real one lacks, and can choose the wrong order."], "structure": {"cell": {"a": 7.399, "c": 6.637}, "sites": [["La", "8m", 0.1713, 0.3211, 0], ["Pd", "2a", 0, 0, 0.25], ["Au", "2c", 0.5, 0.5, 0.25]], "relaxed_in": "r²SCAN", "starting_structure": "a calculated one from the Alexandria database"}, "values": {"mean_charges_e": {"La": 0.78, "Pd": -1.53, "Au": -1.57}, "mean_basin_volumes_Å3": {"La": 30.4, "Pd": 28.7, "Au": 31.4}}, "ground_state": {"method": "r²SCAN", "program": "our DFT code", "energy_above_hull_meV_per_atom": 47, "magnetic_order": "antiferromagnetic"}, "run_times": {"this_property": ["Our DFT code, r²SCAN single point with Bader charges, 2 runs (24 atoms, 128 k-points, spin-polarised): 85 s to 2.7 min each on 16 vCPUs (AMD EPYC)."]}}